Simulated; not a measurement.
{"formula": "CaInSe2", "space_group": "P4/mmm", "property": "relaxed structure and formation energy", "method": {"name": "r²SCAN+rVV10", "program": "dft"}, "notes": ["A learned potential took the relaxation's first steps, and DFT finished it. No distortion of lower symmetry was looked for, except any that an order of spins or orbitals brings, so the crystal may be unstable against one.", "The hull is built from a list of measured and predicted phases of these elements, in the same method. Most of those were relaxed by a learned potential and then loosely by DFT, which in a few left the potential's cell as it was.", "The states at the Fermi level are averaged over about 0.1 eV.", "A label such as Se1 counts that element's sites, in the structure's order.", "The formation energy is relative to fcc Ca, fcc In and trigonal Se.", "Our list of phases has no other structure of this formula, so none was compared."], "structure": {"cell": {"a": 4.137, "c": 5.942}, "sites": [["Ca", "1a", 0, 0, 0], ["In", "1d", 0.5, 0.5, 0.5], ["Se", "1b", 0, 0, 0.5], ["Se", "1c", 0.5, 0.5, 0]], "relaxed_in": "r²SCAN+rVV10", "before_relaxation": {"source": "a calculated one from the Alexandria database", "space_group": "P4/mmm", "cell": {"a": 4.171, "c": 6.065}, "sites": [["Ca", "1a", 0, 0, 0], ["In", "1d", 0.5, 0.5, 0.5], ["Se", "1b", 0, 0, 0.5], ["Se", "1c", 0.5, 0.5, 0]]}}, "values": {"formation_energy_eV_per_atom": -1.428, "energy_above_hull_meV_per_atom": 67, "cohesive_energy_eV_per_atom": 3.99, "band_gap_eV": 0.0, "states_at_fermi_level_per_eV_per_atom": 0.28, "unenhanced_sommerfeld_coefficient_mJ_per_K2_per_mol_of_atoms": 0.65, "density_g_per_cm3": 5.11, "volume_Å3_per_atom": 25.43, "magnetic_order": "none", "dimensions_of_bonding": 3, "is_polar": false, "nearest_neighbours_Å": {"Ca–Se": 2.93, "In–Se": 2.93}, "neighbours": {"Ca": "6 Se (4 at 2.93 and 2 at 2.97 Å) [CaSe₆ octahedron]", "In": "6 Se (4 at 2.93 and 2 at 2.97 Å) [InSe₆ octahedron]", "Se1": "4 In at 2.93 Å and 2 Ca at 2.97 Å", "Se2": "4 Ca at 2.93 Å and 2 In at 2.97 Å"}, "lowest_mixture_of_other_formulas": [{"formula": "CaSe", "space_group": "Fm-3m", "share_of_atoms": 0.5, "formation_energy_eV_per_atom": -2.337, "structure_is_from": "the Materials Project"}, {"formula": "InSe", "space_group": "R3m", "share_of_atoms": 0.5, "formation_energy_eV_per_atom": -0.654, "structure_is_from": "the Materials Project"}], "energy_above_that_mixture_meV_per_atom": 67}, "notes_on_the_results": {"notes": ["Through its 6 Se, Ca shares edges with 4 Ca and 8 In, and corners with 6 Ca (Ca–Se–Ca 180°). Through its 6 Se, In shares edges with 8 Ca and 4 In, and corners with 6 In (In–Se–In 180°).", "No moments survive from a start with parallel spins."], "on_the_method": {"known_error": "On compounds with a large volume per atom in our tests, it missed measured formation enthalpies by 0.06 eV per atom and volumes by 1.7% on average. Its competing phases and elements may have used any of our builds. Put on one zero, their energies agreed within 0.13 meV per atom in nine of ten, but about one magnetic run in fifty ended in another state."}}, "run_times": {"relaxation_and_ground_state": ["The learned potential PET-MAD, first guess at the structure, which DFT may not use (4 atoms): 15 s on 4 vCPUs (AMD EPYC).", "r²SCAN+rVV10 single point, 3 runs (4 atoms): from 5 s (294 k-points, light settings) to 7 s (294 k-points, spin-polarised, light settings) on 4 vCPUs (AMD EPYC), summing to 18 s.", "r²SCAN+rVV10 relaxation (4 atoms, 392 k-points, 4 steps): 8 s on 4 vCPUs (AMD EPYC).", "r²SCAN+rVV10 relaxation (4 atoms, 2,048 k-points, 4 steps): 9 s on 16 vCPUs (AMD EPYC).", "r²SCAN+rVV10 single point with band energies (4 atoms, 490 k-points, bands at 207 k-points): 11 s on 4 vCPUs (AMD EPYC).", "Together these used 5.9 vCPU-minutes."]}}